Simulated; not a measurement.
{"formula": "FeTe2O5Br", "space_group": "P2_1/c", "property": "effective masses", "method": {"name": "r²SCAN+U+rVV10 without spin–orbit coupling or phonons, as the bare bands' conductivity masses, averaged over each edge's carriers at 300 K", "program": "The DFT code and BoltzTraP2 26.3.1"}, "notes": ["A carrier's mass is the harmonic mean over directions.", "The distance to the next band is the least at one k-point, among the states within 0.1 eV of the edge.", "Spin–orbit coupling on its heavy atoms can change the masses markedly.", "The moments are held in their order, which a real crystal may have lost at 300 K. Another order, even of nearly the same energy, can halve or double a heavy mass.", "Values are capped at 50 mₑ. A heavier mass is only rough, and the interpolation's noise can make it far too light.", "These masses can depend strongly on the U, and with the same U two codes differed by a quarter in one of our tests. Real carriers in such a crystal may hop as small polarons, which are left out.", "The remaining notes are on the crystal's structure and ground state.", "In our tests on oxides, the gap in r²SCAN with a U missed measured ones by 0.5 eV on average, and was about as often too wide as too narrow.", "r²SCAN+U+rVV10 can choose the wrong magnetic order, or give one to a crystal that really has none."], "caution": "Some of these results are doubtful; see the notes after them.", "values": {"electron_mass_mₑ": "over 50", "electron_masses_by_direction_mₑ": {"at 9° from the normal to the bc plane": 34, "at 9° from c": "over 50", "along b": "over 50"}, "electron_density_of_states_mass_mₑ": 13, "effective_density_of_conduction_states_at_300_K_per_cm3": 1.2e+21, "distance_to_the_next_conduction_band_of_its_spin_eV": 0.0, "hole_mass_mₑ": 2.4, "hole_masses_by_direction_mₑ": {"along c": 0.83, "normal to the bc plane": "over 50", "along b": "over 50"}, "hole_density_of_states_mass_mₑ": 5.2, "effective_density_of_valence_states_at_300_K_per_cm3": 2.9e+20, "distance_to_the_next_valence_band_of_its_spin_eV": 0.0}, "structure": {"cell": {"a": 13.394, "b": 6.596, "c": 14.221, "beta": 108.27}, "sites": [["Fe", "4e", 0.0631, 0.206, 0.1444], ["Fe", "4e", 0.1172, 0.002, 0.4751], ["Te", "4e", 0.109, 0.6909, 0.215], ["Te", "4e", 0.1972, 0.5176, 0.5207], ["Te", "4e", 0.2824, 0.2112, 0.3603], ["Te", "4e", 0.3618, 0.0341, 0.6411], ["Br", "4e", 0.3843, 0.6431, 0.7782], ["Br", "4e", 0.4328, 0.7192, 0.0414], ["O", "4e", 0.0139, 0.2483, 0.2559], ["O", "4e", 0.0375, 0.5126, 0.104], ["O", "4e", 0.0892, 0.7021, 0.4473], ["O", "4e", 0.0985, 0.5773, 0.6355], ["O", "4e", 0.1106, 0.2134, 0.0182], ["O", "4e", 0.188, 0.0155, 0.3775], ["O", "4e", 0.2126, 0.2292, 0.7249], ["O", "4e", 0.2107, 0.0522, 0.8922], ["O", "4e", 0.228, 0.5896, 0.0928], ["O", "4e", 0.3335, 0.2372, 0.546]], "relaxed_in": "r²SCAN+U+rVV10 (U = 2.5 eV on Fe)", "starting_structure": "a measured one from the Crystallography Open Database"}, "ground_state": {"method": "r²SCAN+U+rVV10", "program": "dft", "energy_above_hull_meV_per_atom": 2, "magnetic_order": "antiferromagnetic"}, "notes_on_the_results": {"notes": ["Electrons: 33.6 mₑ at 9° from the normal to the bc plane, 98 at 9° from c and 440 along b, with a harmonic mean of 71. Their density-of-states mass, with all bands and valleys, is 13.4 mₑ. At the edge's own wavevector, the next band of its spin lies 0.01 eV higher. Among the states within 0.1 eV of the edge, that vertical distance falls to zero.", "Holes: 0.83 mₑ along c, 62 normal to the bc plane and 78 along b, with a harmonic mean of 2.43. Their density-of-states mass, with all bands and valleys, is 5.15 mₑ. At the edge's own wavevector, the next band of its spin lies 0.03 eV lower. Among the states within 0.1 eV of the edge, that vertical distance falls to zero.", "The magnetic cell is twice as large as the crystal's primitive cell. That folds the bands, so the next band can be the same one, brought from another wavevector.", "A check of the slopes at some points suggests that the interpolation makes the electrons about 10% too heavy."], "on_the_method": {"known_error": "We have no test on magnets or on bands as narrow as its electrons', whose masses depend strongly on the functional and the U, and whose real carriers often hop as small polarons."}}, "run_times": {"this_property": ["r²SCAN+U+rVV10 single point with band energies, 13 runs (144 atoms, 24 k-points, spin-polarised): from 3.1 min (bands at 11 k-points) to 71 min (bands at 80 k-points) on 16 vCPUs, summing to 11 h.", "BoltzTraP2, band interpolation and Boltzmann transport (144 atoms, 90 bands, 323 irreducible k-points): 6 s on 4 vCPUs (AMD EPYC).", "Together these used 173 vCPU-hours."]}}